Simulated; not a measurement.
{"formula": "KNpO2(CO3)", "space_group": "P6_3/mmc", "property": "refractive index and optical absorption", "method": {"name": "r²SCAN by independent particles, moved to HSE06's gap, without excitons, local fields, phonons or spin–orbit coupling", "program": "dft", "known_error": "We have no test on magnets, and in our tests on 54 other crystals with direct gaps over 1.2 eV, it missed the refractive index measured below the gap by 3% on average."}, "notes": ["Spin–orbit coupling, which is left out, splits a partly filled f shell, and may change the gap and this spectrum markedly.", "The onsets share the error of HSE06's gap. We have no test on such magnets, and in our tests on four magnetic dioxides of actinides HSE06 missed the measured gap by 0.3 eV on average.", "The remaining notes are on the crystal's structure and ground state.", "A partly filled 5f shell has several states in r²SCAN, and a calculation can end in one that is up to 0.1 eV per atom above the lowest, with another gap and another ranking of the magnetic orders.", "The ground state's moments on neptunium are the spins alone, without the orbital moments that spin–orbit coupling brings. The real moments on neptunium, and their order, may be quite different, or they may vanish.", "r²SCAN puts the filled 5f levels of neptunium too high and the empty ones too low, so the real gap may be much wider than r²SCAN's, as it was by 1.5 to 2 eV in our tests of three dioxides.", "r²SCAN can choose the wrong magnetic order, or give one to a crystal that really has none."], "caution": "Some of these results are doubtful; see the notes after them.", "structure": {"cell": {"a": 5.112, "c": 10.027}, "sites": [["K", "2a", 0, 0, 0], ["Np", "2c", "1/3", "2/3", 0.25], ["C", "2d", "1/3", "2/3", 0.75], ["O", "4f", "1/3", "2/3", 0.069], ["O", "6h", 0.8117, 0.6234, 0.25]], "relaxed_in": "r²SCAN", "starting_structure": "a calculated one, made by putting other elements into a structure from the Materials Project or the Crystallography Open Database and relaxing it with the learned potential PET-OMat"}, "values": {"refractive_index_at_long_wavelengths": 1.7, "electronic_permittivity": 2.9, "refractive_index_at_589_nm": 1.72, "refractive_index_at_589_nm_by_polarisation": {"across c": 1.67, "along c": 1.82}, "birefringence_at_long_wavelengths": 0.144, "birefringence_at_589_nm": 0.148, "abbe_number": 65, "onset_of_direct_absorption_at_1_per_μm_eV": 4.65, "onset_above_band_gap_eV": 0.64, "onset_of_direct_absorption_at_10_per_μm_eV": 7.74, "direct_absorption_at_589_nm_per_μm": 0, "efficiency_of_an_ideal_solar_cell_0.5_μm_thick_by_direct_absorption_percent": 0.0}, "ground_state": {"method": "r²SCAN", "program": "dft", "energy_above_hull_meV_per_atom": 0, "magnetic_order": "antiferromagnetic", "kind_of_order_is_decided_in_this_method": false}, "notes_on_the_results": {"notes": ["Every transition is moved up by 2.29 eV, which makes the least direct gap 4.08 eV, as in HSE06. The band gap in HSE06 is 4.02 eV, and without phonons nothing is absorbed between the two.", "The transition across r²SCAN's least direct gap is forbidden or nearly so: its Kane energy 2|p|²/m is under 0.01 eV. No transition at that point up to 3.0 eV higher has a mean Kane energy of 1 eV.", "Direct absorption that is under 1 per μm, but can still matter in a thick piece, begins at the least direct gap of 4.08 eV.", "Some polarisation reaches 1 per μm at 4.08 eV, and each has done so by 6.71 eV. But they don't all reach it at once until 7.39 eV. By axis, it is first reached at 4.08 eV across c and 6.71 eV along c.", "Up to 11 eV, the mean ε₂, smoothed by 0.1 eV, has peaks of 2.1 at 8.3 eV, 2.3 at 9.3 eV and 4.9 at 10.1 eV.", "The shift exceeds the gap that it corrects, so the strength of the absorption near the edge is uncertain. Where that absorption is strong, the index is uncertain too, even at long wavelengths. In a magnet one shift for all transitions is crude, and those within an ion's own shell, which colour many such crystals, are missing. Its magnetic order, with its orbitals, has less symmetry than the given structure, and so adds to any difference between polarisations. Domains, or warmth, would average that part out. Local fields, which are strong in a molecule or a molecular ion, would lower the index most along its bonds, and can halve the birefringence, though they hardly changed a carbonate's. With Np, spin–orbit coupling could lower the edge by anything from almost nothing to about 1.2 eV, and no value from this spectrum is corrected for that. If p, d or f levels of Np form a band edge, spin–orbit coupling mixes them, which can brighten a weak or forbidden transition, though not one that parity forbids, and can shrink the spread between polarisations. r²SCAN misplaces the f levels of Np, so the transitions from or to them are unreliable.", "The order of its spins splits polarisations that the given structure makes alike, so the spread of the onsets is unsure, and the birefringence may owe something to that order.", "The remaining notes are on the crystal's structure and ground state.", "The magnetic order is undecided, since the lowest states are too close to rank with confidence.", "The gap depends on the order: in r²SCAN and on the same k-points, another state, with a net moment of 2.0 μB per formula unit, has a gap that is 0.12 eV narrower.", "In its magnetic order, a distortion strains the crystal by up to 0.3% and shifts atoms by up to 0.03 Å, which is averaged out in the structure that is given."]}, "run_times": {"this_property": ["HSE06 single point with band energies, 2 runs (32 atoms, 15 k-points, bands at 7 k-points, spin-polarised): 11 to 19 min each on 16 vCPUs.", "PBEsol+U single point, 2 runs (32 atoms, 9 k-points, spin-polarised): 29 to 38 s each on 4 vCPUs (Intel Xeon).", "PBEsol+U single point (32 atoms, 9 k-points, spin-polarised): 35 s on 16 vCPUs (AMD EPYC).", "PBEsol+U search for the lowest filling of the orbitals (32 atoms, 9 k-points, spin-polarised, light settings): 4.0 min on 4 vCPUs (Intel Xeon).", "r²SCAN single point with independent-particle optics, 2 runs (32 atoms, 96 k-points, spin-polarised): 3.4 min (1 k-point for the optics, 94 empty bands) and 31 min (145 empty bands, k·p interpolation between the k-points) on 16 vCPUs (AMD EPYC).", "Together these used 18 vCPU-hours."]}}